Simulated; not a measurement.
{"series": "elimination from an adsorbed fragment, as the crystal changes (reaction: SnH₂* → Sn* + H₂(g); face: (001)-2×1; cover of the other sites: none; site: the two atoms of one dimer, bridged)", "what_changes": "the crystal", "about": "These values are gathered from the members' own records, and the series may have further members that aren't given here. A pair of members is compared in the methods that have both. The methods disagree on it if two put it in opposite orders, each by more than any stated margin, and it's otherwise too close to tell if one is within that margin. Signs are counted likewise. A percentage is null where the mean size is within the margin. Agreement between methods doesn't show that they're right.", "quantities": [{"quantity": "the reaction energy, in eV", "methods_and_checks": ["Plane-wave PAW DFT on slabs in the DFT code, with no zero-point terms. A learned potential proposed the structures, r²SCAN+rVV10 converged them, and any other method is a single point on those. This sort of step hasn't been checked against measurements. Where 17 of our saddles' energies from the gas were set against experiments, mostly for small molecules on silicon and metals, r²SCAN+rVV10 was off by 0.38 eV on average (70% of their mean size), and too low in 16. On the same structures the error was 0.30 eV (55%) in rev-vdW-DF2, 0.28 eV (51%) in RPBE. RPBE has no dispersion term, so can put a state that dispersion binds, as it does a large adsorbed molecule, far too high. The methods' agreement is therefore also counted without it."], "members": [{"member": "Ge, bridging the two atoms of one dimer (Ge and Ge)", "note": "Its own record lists a doubt. In its lowest product a fragment is also bonded to a further atom of the surface, and other members may have missed such a form.", "r²SCAN+rVV10": -0.13, "HSE06-D3(BJ)": -0.14, "rev-vdW-DF2": -0.46, "RPBE": -0.44}, {"member": "Si, bridging the two atoms of one dimer (Si and Si)", "r²SCAN+rVV10": 0.18, "HSE06-D3(BJ)": 0.22, "rev-vdW-DF2": -0.07, "RPBE": -0.17}], "agreement": {"margin": 0.03, "all methods but RPBE": {"on_each_member's_sign": {"agree": 1, "disagree": 1}, "on_each_pair's_order": {"agree": 1, "disagree": 0}}, "all methods": {"on_each_member's_sign": {"agree": 1, "disagree": 1}, "on_each_pair's_order": {"agree": 1, "disagree": 0}}, "HSE06-D3(BJ) against r²SCAN+rVV10": {"on_each_member's_sign": {"agree": 2, "disagree": 0}, "on_each_pair's_order": {"agree": 1, "disagree": 0}, "mean_difference": 0.015, "mean_absolute_difference_as_percent_of_the_mean_size": 16.1, "mean_absolute_difference_in_changes_between_members_as_percent_of_their_mean_size": 16.1}, "rev-vdW-DF2 against r²SCAN+rVV10": {"on_each_member's_sign": {"agree": 1, "disagree": 1}, "on_each_pair's_order": {"agree": 1, "disagree": 0}, "mean_difference": -0.29, "mean_absolute_difference_as_percent_of_the_mean_size": 187.1, "mean_absolute_difference_in_changes_between_members_as_percent_of_their_mean_size": 25.8}, "RPBE against r²SCAN+rVV10": {"on_each_member's_sign": {"agree": 1, "disagree": 1}, "on_each_pair's_order": {"agree": 1, "disagree": 0}, "mean_difference": -0.33, "mean_absolute_difference_as_percent_of_the_mean_size": 212.9, "mean_absolute_difference_in_changes_between_members_as_percent_of_their_mean_size": 12.9}}}]}